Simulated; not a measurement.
{"what": "the O 1s XPS line, atom by atom", "series": ["the O 1s line in this stack, by the atom's bonds and depth, with typical atoms of the commonest and the most unlike bondings", "the core lines of amorphous Al₂O₃ between electrodes, by the electrode", "the O 1s line of O in each bonding at an interface, from that of the amorphous Al₂O₃ there, by the stack"], "stack": "amorphous Al₂O₃ between Pt(111) electrodes", "model": "The clean cell has 220 atoms and an area of 101 Å², with sides of 10.0 and 10.0 Å. It repeats the electrode and the oxide with no vacuum, so it's a shorted capacitor with two interfaces, whose outer planes of metal are 18.4 Å apart. The electrode is 5 atomic planes of fcc Pt(111). It has r²SCAN's lattice. The oxide has its exact formula, with no further oxygen for the electrode. So thin a glass lies partly in layers along the electrodes. In r²SCAN this glass's bands lie about 0.5 eV lower in its middle than near its faces, which a charged defect feels. The learned potential PET-MAD melted the oxide and cooled it over 19 ps to its bulk's density, with springs that kept the electrode whole and the layers from mixing. r²SCAN took the lowest of 3 such stacks, tried 14 local disturbances on it (none of the last round lowered it by over 0.06 eV), and relaxed its atoms and period. It is one model, and a real interface has many structures. A barrier comes from a straight line through the oxide's inner potentials, extended towards the metal, though in a glass they can bend. ", "method": "XPS binding energies by ΔSCF in VASP 6.6.1, with plane waves to 420 eV and PAW potentials, in the meta-GGA r²SCAN, the meta-GGA LAK and the GGA PBEsol, each self-consistent. A binding energy is the total energy with one core electron taken from one atom, less the ground state's, with the atoms held. The valence electrons relax about the hole. The hole is spherical and has no spin, and the other core electrons are frozen, so there are no multiplets, spin–orbit splittings, satellites or widths. The structures were relaxed beforehand in our DFT code's r²SCAN. The runs have the one k-point (¼, ¼, 0), 0.2 eV of Gaussian smearing and no spin. The electron goes to the Fermi level, so the cell stays neutral. The hole's periodic images are removed by this study's own model of a Gaussian charge between grounded plates, with the oxide's calculated optical permittivity. The metal's electrons screen the hole, partly on its own atom, whose gain is counted in the bands within about 1 eV of the Fermi level. Holes are made only in the metal and within about 5.5 Å of it, since in so small a cell a further one and its images can pull the oxide's conduction band down to the Fermi level. The PAW files are Al_GW, O and Pt_sv_GW. Where mixing didn't settle, a run went on by direct minimisation, and any error from FEXCP is that first try's.", "known_errors": "Against measurements, this study's HSE06 values (r²SCAN's at metals) were off on average by 0.32 eV (28.4%) in 55 shifts of atoms at interfaces or defects (with the right sign in 50 of the 51 of 0.3 eV or more), 0.33 eV (12.1%) in 16 shifts between layers (with the right sign in 16 of the 16 of 0.3 eV or more) and 0.42 eV (42% of a typical shift of 1 eV) in 38 lines counted from another element's or from a metal's Fermi level. Our marks are 25% with nine right signs in ten for each of the first two groups, and 0.5 eV for the third. By those, the first misses. Without GeO₂'s values, whose miss led us to change Ge's PAW file, the first group was 0.29 eV (26.6%) off, and the first misses. 49 more measured values have no calculated one. A measured peak's assignment to a bonding is itself often inferred, and some were measured on another shell, as Ga's and Ge's 3d. Of the shifts in the first two groups, O's 12 were 0.50 eV (32.1%) off. As a test of the frozen core, HSE06's shifts between gas molecules were set against all-electron ΔSCF in PySCF: O 1s was, on average over 15 shifts, 0.02 eV (1%) off. The oxide's binding energies include this model's interface dipole, and are probably too high: against 18 measurements, such stacks' barriers for electrons in our DFT code's HSE06 were 0.8 eV off on average (25%) with oxidised interfaces and 1.3 eV (42%) with stoichiometric ones, mostly too low. In r²SCAN, in two stacks on Ru, a 4 × 4 mesh of k-points lowered the metal's line by 0.12 to 0.13 eV, which can be most of a metal atom's shift, and six of the oxide's by up to 0.06 eV (6% of a shift of 1 eV). In four stacks, twice the area moved eight of the oxide's lines by −0.07 to +0.12 eV. It raised most those whose hole draws part of an electron into the oxide, as happens where the barrier is low. ", "conventions": "A shift is positive where the binding energy is higher, and counts from a layer's mean line in the clean stack: O 1s from that of the amorphous Al₂O₃. A mean line is that of the layer's regular inner atoms, with their mean initial state and the mean screening of up to three of them. In the oxide they are those 3 to 5.5 Å from the metal, which screens them more than it would a thick film, and so unevenly that this zero is uncertain by a few tenths of an eV. A shift's initial-state part is that of the core's Kohn–Sham level in the ground state, and its final-state part is the rest, which comes from how the hole is screened. Each binding energy is calculated as a difference from the same line in a gas, and put on an absolute scale by the measured O 1s at 539.9 eV in H₂O (as given in Huang, J. Chem. Theory Comput., 20, 7990, 2024). A shift uses no measured value. Bader charges are our DFT code's, in r²SCAN, without the hole. Atoms keep their numbers in the clean stack. A depth counts from the plane that divides two layers, which an interface's own atoms can lie on either side of.", "mean_lines": [{"line": "O 1s", "layer": "amorphous Al₂O₃", "inner_atoms": 28, "of_which_a_hole_counts_in_the_mean": 3, "shift_eV": "the zero", "O 1s binding energy from the Fermi level, eV": {"r²SCAN": 530.58, "LAK": 530.63, "PBEsol": 530.66}, "standard_deviation_of_their_initial_state_shifts_in_PBEsol_eV": 0.48, "part of the line that is screening by the other layers, in the continuum model, eV": -0.44}], "atoms_with_a_hole": [{"atom": "O129", "place": "1.9 Å into the amorphous Al₂O₃ from the electrode's outer plane at interface 1", "bonds_angstrom": {"Al76": 1.742, "Al202": 1.753, "Pt75": 2.067}, "bond_angles_degrees": [95, 120, 143], "bader_charge": -1.48, "O 1s shift, eV": {"r²SCAN": -0.98, "LAK": -1.05, "PBEsol": -0.88}, "parts_of_PBEsol's_shift_eV": {"initial_state": 0.28, "final_state": -1.16}, "O 1s binding energy from the Fermi level, eV": {"r²SCAN": 529.59, "LAK": 529.58, "PBEsol": 529.78}, "its_gain_of_electrons_with_the_hole_in_r²SCAN": -0.04}, {"atom": "O213", "place": "2.5 Å into the amorphous Al₂O₃ from the electrode's outer plane at interface 1", "bonds_angstrom": {"Al80": 1.845, "Al217": 2.116, "Pt69": 2.12, "Al146": 2.272}, "bader_charge": -1.44, "O 1s shift, eV": {"r²SCAN": -1.07, "LAK": -1.14, "PBEsol": -0.93}, "parts_of_PBEsol's_shift_eV": {"initial_state": 0.51, "final_state": -1.44}, "O 1s binding energy from the Fermi level, eV": {"r²SCAN": 529.51, "LAK": 529.48, "PBEsol": 529.73}, "its_gain_of_electrons_with_the_hole_in_r²SCAN": -0.02}, {"atom": "O175", "place": "2.8 Å into the amorphous Al₂O₃ from the electrode's outer plane at interface 1", "bonds_angstrom": {"Al211": 1.816, "Al96": 1.862, "Al202": 1.894, "Al149": 2.163}, "bader_charge": -1.72, "O 1s shift, eV": {"r²SCAN": -0.19, "LAK": -0.23, "PBEsol": -0.14}, "parts_of_PBEsol's_shift_eV": {"initial_state": 0.29, "final_state": -0.43}, "O 1s binding energy from the Fermi level, eV": {"r²SCAN": 530.38, "LAK": 530.4, "PBEsol": 530.52}, "its_gain_of_electrons_with_the_hole_in_r²SCAN": -0.01}, {"atom": "O92", "place": "4.1 Å into the amorphous Al₂O₃ from the electrode's outer plane at interface 1", "bonds_angstrom": {"Al80": 1.832, "Al200": 1.855, "Al155": 1.905}, "bond_angles_degrees": [91, 115, 137], "bader_charge": -1.7, "O 1s shift, eV": {"r²SCAN": -0.68, "LAK": -0.72, "PBEsol": -0.6}, "parts_of_PBEsol's_shift_eV": {"initial_state": -0.46, "final_state": -0.14}, "O 1s binding energy from the Fermi level, eV": {"r²SCAN": 529.9, "LAK": 529.91, "PBEsol": 530.05}, "its_gain_of_electrons_with_the_hole_in_r²SCAN": 0.0}, {"atom": "O158", "place": "4.7 Å into the amorphous Al₂O₃ from the electrode's outer plane at interface 1", "bonds_angstrom": {"Al217": 1.974, "Al96": 2.003, "Al146": 2.051, "Al173": 2.114, "Al95": 2.135}, "bader_charge": -1.74, "O 1s shift, eV": {"r²SCAN": 0.27, "LAK": 0.21, "PBEsol": 0.29}, "parts_of_PBEsol's_shift_eV": {"initial_state": 0.65, "final_state": -0.36}, "O 1s binding energy from the Fermi level, eV": {"r²SCAN": 530.84, "LAK": 530.84, "PBEsol": 530.95}, "its_gain_of_electrons_with_the_hole_in_r²SCAN": 0.0}, {"atom": "O174", "place": "4.8 Å into the amorphous Al₂O₃ from the electrode's outer plane at interface 2", "bonds_angstrom": {"Al167": 1.785, "Al198": 1.795, "Al89": 1.843}, "bond_angles_degrees": [103, 109, 144], "bader_charge": -1.72, "O 1s shift, eV": {"r²SCAN": 0.21, "LAK": 0.23, "PBEsol": 0.2}, "parts_of_PBEsol's_shift_eV": {"initial_state": 0.05, "final_state": 0.15}, "O 1s binding energy from the Fermi level, eV": {"r²SCAN": 530.79, "LAK": 530.86, "PBEsol": 530.86}, "its_gain_of_electrons_with_the_hole_in_r²SCAN": 0.0}, {"atom": "O210", "place": "4.4 Å into the amorphous Al₂O₃ from the electrode's outer plane at interface 2", "bonds_angstrom": {"Al163": 1.806, "Al203": 1.821, "Al216": 1.838}, "bond_angles_degrees": [103, 114, 129], "bader_charge": -1.73, "O 1s shift, eV": {"r²SCAN": 0.43, "LAK": 0.44, "PBEsol": 0.4}, "parts_of_PBEsol's_shift_eV": {"initial_state": 0.41, "final_state": -0.01}, "O 1s binding energy from the Fermi level, eV": {"r²SCAN": 531.01, "LAK": 531.07, "PBEsol": 531.06}, "its_gain_of_electrons_with_the_hole_in_r²SCAN": 0.0}, {"atom": "O132", "place": "4.0 Å into the amorphous Al₂O₃ from the electrode's outer plane at interface 2", "bonds_angstrom": {"Al99": 1.663, "Al212": 1.701}, "bond_angles_degrees": [145], "bader_charge": -1.7, "O 1s shift, eV": {"r²SCAN": -0.91, "LAK": -0.86, "PBEsol": -0.91}, "parts_of_PBEsol's_shift_eV": {"initial_state": -0.91, "final_state": 0.0}, "O 1s binding energy from the Fermi level, eV": {"r²SCAN": 529.66, "LAK": 529.77, "PBEsol": 529.75}, "its_gain_of_electrons_with_the_hole_in_r²SCAN": 0.0}], "agreement_of_the_functionals_on_those_shifts": {"margin": 0.1, "all methods": {"on_each_atom's_sign": {"agree": 8, "disagree": 0}, "on_each_pair's_order": {"agree": 24, "disagree": 0, "too_close_to_tell": 4}}, "LAK against r²SCAN": {"on_each_atom's_sign": {"agree": 8, "disagree": 0}, "on_each_pair's_order": {"agree": 25, "disagree": 0, "too_close_to_tell": 3}, "mean_difference": -0.025, "mean_absolute_difference_as_percent_of_the_mean_size": 7.6, "mean_absolute_difference_in_changes_between_atoms_as_percent_of_their_mean_size": 7.3}, "PBEsol against r²SCAN": {"on_each_atom's_sign": {"agree": 8, "disagree": 0}, "on_each_pair's_order": {"agree": 24, "disagree": 0, "too_close_to_tell": 4}, "mean_difference": 0.0438, "mean_absolute_difference_as_percent_of_the_mean_size": 9.1, "mean_absolute_difference_in_changes_between_atoms_as_percent_of_their_mean_size": 9.8}}, "PBEsol's initial-state shifts of all the O atoms, with no hole": [{"layer": "amorphous Al₂O₃", "bonded_to": "two Al", "atoms": 3, "mean_eV": -0.98, "range_eV": [-1.03, -0.91]}, {"layer": "amorphous Al₂O₃", "bonded_to": "three Al", "atoms": 64, "mean_eV": 0.24, "range_eV": [-0.92, 0.97]}, {"layer": "amorphous Al₂O₃", "bonded_to": "four Al", "atoms": 9, "mean_eV": 0.58, "range_eV": [0.29, 1.17]}, {"layer": "amorphous Al₂O₃", "bonded_to": "five Al", "atoms": 1, "mean_eV": 0.65}, {"layer": "amorphous Al₂O₃", "bonded_to": "three Al and one Pt", "atoms": 1, "mean_eV": 0.51}, {"layer": "amorphous Al₂O₃", "bonded_to": "two Al and one Pt", "atoms": 9, "mean_eV": 0.52, "range_eV": [0.16, 0.89]}], "median minutes for one hole on 32 CPUs, with each functional starting from the last one's orbitals": {"PBEsol": 14.4, "r²SCAN": 27.3, "LAK": 8.2}, "run_times": ["single points of the ground state in VASP, in PBEsol, then r²SCAN, then LAK (220 atoms): 2,594 s on 32 vCPUs (Intel Xeon).", "single points with a core hole in VASP, in PBEsol, then r²SCAN, then LAK, 8 runs (220 atoms): 2,497 to 4,217 s each on 32 vCPUs (AMD EPYC, Intel Xeon)."]}